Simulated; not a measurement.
{"formula": "BaUTiO6", "space_group": "P2_1/c", "property": "Bader charges", "method": {"name": "r²SCAN, with Bader's analysis of the density", "program": "our DFT code", "known_error": "In our tests on over 100 crystals, our DFT code's and VASP's mean charges of an element differed by 0.01 e in the median, and by about 0.3 e at most, in perchlorates, where our DFT code's match a calculation with all the electrons."}, "notes": ["Sites are numbered by element in the order of the structure's list, and are given only where an element's atoms differ by 0.05 e or more.", "A Bader charge is not an oxidation state: in a salt it's usually smaller, and in an alloy it also counts how the atoms share the space.", "Our own script averages the atoms' charges, and gives any maximum of the density on a bond between two like atoms of a non-metal or metalloid to those atoms.", "The values leave out spin–orbit coupling.", "The remaining notes are on the crystal's structure and ground state.", "Where empty 5f levels set the gap, that in r²SCAN can be far narrower than a hybrid functional's, and we haven't tested it against measurement.", "With spin–orbit coupling a gap in r²SCAN is usually too narrow, so it needn't be nearer the real one than the gap without."], "caution": "The crystal's structure or ground state is in some doubt; see the notes after the results.", "structure": {"cell": {"a": 6.489, "b": 8.605, "c": 10.25, "beta": 103.37}, "sites": [["Ba", "4e", 0.0374, 0.2335, 0.3418], ["U", "4e", 0.4764, 0.0178, 0.178], ["Ti", "4e", 0.3857, 0.6515, 0.951], ["O", "4e", 0.1214, 0.6613, 0.9475], ["O", "4e", 0.1861, 0.0418, 0.1271], ["O", "4e", 0.2332, 0.0099, 0.7635], ["O", "4e", 0.4169, 0.7151, 0.7774], ["O", "4e", 0.4266, 0.0612, 0.3875], ["O", "4e", 0.4903, 0.1509, 0.9868]], "relaxed_in": "r²SCAN", "starting_structure": "a measured one from the Crystallography Open Database"}, "values": {"mean_charges_e": {"Ba": 1.69, "U": 3.02, "Ti": 2.22, "O": -1.16}, "charges_of_unlike_sites_e": {"O1": -1.15, "O2": -1.02, "O3": -1.05, "O4": -1.24, "O5": -1.27, "O6": -1.22}, "mean_basin_volumes_Å3": {"Ba": 25.3, "U": 14.0, "Ti": 7.7, "O": 15.4}}, "ground_state": {"method": "r²SCAN", "program": "our DFT code", "energy_above_hull_meV_per_atom": 0, "magnetic_order": "none"}, "notes_on_the_results": {"notes": ["The remaining notes are on the crystal's structure and ground state.", "The ground state's band edges weren't searched for again with spin–orbit coupling, so its gap with that may be too wide."]}, "run_times": {"this_property": ["Our DFT code, r²SCAN single point with Bader charges (36 atoms, 72 k-points): 30 s on 16 vCPUs (AMD EPYC)."]}}